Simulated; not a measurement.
{"formula": "La2Ir3PdAs4", "space_group": "P-4m2", "property": "relaxed structure and formation energy", "method": {"name": "r²SCAN", "program": "dft", "known_error": "On compounds other than oxides and halides in our tests, it missed measured formation enthalpies by 0.06 eV per atom and volumes by 1.6% on average. Its competing phases and elements may have used any of our builds. Put on one zero, their energies agreed within 0.13 meV per atom in nine of ten, but about one magnetic run in fifty ended in another state."}, "notes": ["A learned potential took the relaxation's first steps, and DFT finished it. No distortion of lower symmetry was looked for, except any that an order of spins or orbitals brings, so the crystal may be unstable against one.", "The values with spin–orbit coupling rest on a further run, with no atom moved. All the others leave it out.", "The hull is built from a list of measured and predicted phases of these elements, in the same method. Most of those were relaxed by a learned potential and then loosely by DFT, which in a few left the potential's cell as it was.", "In our tests the cohesive energies of 22 transition metals missed by 0.4 eV per atom on average, and a compound carries its elements' errors in proportion.", "The states at the Fermi level are averaged over about 0.1 eV.", "A label such as Ir1 counts that element's sites, in the structure's order.", "Our list of phases has no other structure of this formula, so none was compared."], "structure": {"cell": {"a": 4.406, "c": 9.783}, "sites": [["La", "2g", 0, 0.5, 0.2542], ["Ir", "1a", 0, 0, 0], ["Ir", "2g", 0, 0.5, 0.6122], ["Pd", "1b", 0.5, 0.5, 0], ["As", "1c", 0.5, 0.5, 0.5], ["As", "1d", 0, 0, 0.5], ["As", "2g", 0, 0.5, 0.8639]], "relaxed_in": "r²SCAN", "before_relaxation": {"source": "a calculated one from the Alexandria database", "space_group": "P-4m2", "cell": {"a": 4.427, "c": 9.847}, "sites": [["La", "2g", 0, 0.5, 0.254], ["Ir", "1a", 0, 0, 0], ["Ir", "2g", 0, 0.5, 0.6142], ["Pd", "1b", 0.5, 0.5, 0], ["As", "1c", 0.5, 0.5, 0.5], ["As", "1d", 0, 0, 0.5], ["As", "2g", 0, 0.5, 0.8642]]}}, "values": {"formation_energy_eV_per_atom": -0.933, "energy_above_hull_meV_per_atom": 28, "cohesive_energy_eV_per_atom": 5.41, "band_gap_eV": 0.0, "states_at_fermi_level_per_eV_per_atom": 0.5, "unenhanced_sommerfeld_coefficient_mJ_per_K2_per_mol_of_atoms": 1.19, "density_g_per_cm3": 11.02, "volume_Å3_per_atom": 18.99, "magnetic_order": "none", "formation_energy_with_spin_orbit_eV_per_atom": -0.926, "band_gap_with_spin_orbit_eV": 0.0, "states_at_fermi_level_with_spin_orbit_per_eV_per_atom": 0.52, "dimensions_of_bonding": 3, "is_polar": false, "nearest_neighbours_Å": {"Ir–As": 2.46, "Pd–As": 2.57, "La–As": 3.26}, "neighbours": {"La": "8 As (4 at 3.26 and 4 at 3.32 Å), 7 Ir (2 at 3.32, 4 at 3.38 and 1 at 3.50 Å) and 2 Pd at 3.32 Å [1 more As at 3.82 Å]", "Ir1": "4 As at 2.57 Å, 4 Pd at 3.12 Å and 4 La at 3.32 Å [IrAs₄ tetrahedron, angles 106 to 118°]", "Ir2": "5 As at 2.46 Å and 5 La (4 at 3.38 and 1 at 3.50 Å) [distorted IrAs₅ square pyramid]", "Pd": "4 As at 2.57 Å, 4 Ir at 3.12 Å and 4 La at 3.32 Å [PdAs₄ tetrahedron, angles 106 to 118°]", "As1 and As2": "4 Ir at 2.46 Å and 4 La at 3.26 Å", "As3": "3 Ir (1 at 2.46 and 2 at 2.57 Å), 2 Pd at 2.57 Å and 4 La at 3.32 Å"}, "shortest_distances_of_other_pairs_Å": {"Ir–Ir": 3.81}, "lowest_mixture_of_other_formulas": [{"formula": "LaIrPdAs2", "space_group": "P4/nmm", "share_of_atoms": 0.5, "formation_energy_eV_per_atom": -1.02, "structure_is_by_analogy": true}, {"formula": "LaAs", "space_group": "Fm-3m", "share_of_atoms": 0.2, "formation_energy_eV_per_atom": -1.838, "structure_is_from": "the Materials Project"}, {"formula": "IrAs2", "space_group": "P2_1/c", "share_of_atoms": 0.15, "formation_energy_eV_per_atom": -0.555, "structure_is_from": "the Materials Project"}, {"formula": "Ir", "share_of_atoms": 0.15}], "energy_above_that_mixture_meV_per_atom": 28}, "notes_on_the_results": {"notes": ["Through its 8 As, La shares faces with 4 La and 5 Ir, edges with 4 La, 2 Ir and 2 Pd, and corners with 4 La, 8 Ir and 4 Pd. Through its 4 As, Ir1 shares edges with 4 La and 4 Pd, and corners with 8 La and 8 Ir (Ir–As–Ir 118 to 121°). Through its 5 As, Ir2 shares faces with 5 La, edges with 4 Ir, and corners with 4 La, 6 Ir (Ir–As–Ir 121 to 127°) and 2 Pd. Through its 4 As, Pd shares edges with 4 La and 4 Ir, and corners with 8 La, 4 Ir and 4 Pd (Pd–As–Pd 118°).", "The formation energy is relative to double hcp La, fcc Ir, fcc Pd (ferromagnetic in r²SCAN, unlike the real metal; the moments lower that metal by about 10 meV per Pd atom) and black As (not its usual form).", "No lower state came from starting with parallel or opposed spins. The first, coarse run had moments, which died in the relaxation."]}, "run_times": {"relaxation_and_ground_state": ["The learned potential PET-MAD, first guess at the structure, which DFT may not use (10 atoms): 14 s on 4 vCPUs (AMD EPYC).", "r²SCAN single point, 9 runs (10 atoms): from 11 s (192 k-points, light settings) to 29 s (486 k-points) on 4 vCPUs (AMD EPYC), summing to 2.9 min.", "r²SCAN single point, 3 runs (20 atoms, spin-polarised, light settings): from 24 s (98 k-points) to 38 s (128 k-points) on 16 vCPUs (AMD EPYC), summing to 87 s.", "r²SCAN relaxation, 3 runs (10 atoms): from 17 s (486 k-points, 4 steps) to 29 s (196 k-points, spin-polarised, 6 steps) on 16 vCPUs (AMD EPYC), summing to 72 s.", "r²SCAN single point with band energies (10 atoms, 256 k-points, bands at 126 k-points): 15 s on 16 vCPUs (AMD EPYC).", "r²SCAN single point with density of states (10 atoms, 147 k-points, 1,176-point k-mesh for the density of states): 31 s on 4 vCPUs (AMD EPYC).", "r²SCAN+SOC single point with density of states (10 atoms, 147 k-points, 1,176-point k-mesh for the density of states): 38 s on 16 vCPUs (AMD EPYC).", "Together these used 71 vCPU-minutes."]}}